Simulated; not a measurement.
{"reaction": "[Au(H₂O)₄]³⁺ + Cl⁻ ⇌ [AuCl(H₂O)₃]²⁺ + H₂O", "what": "Binding of Cl⁻, to give Au(III) with 1 × chloride, at a net charge of +2", "ligand": {"name": "chloride", "as_a_neutral_molecule": "HCl", "SMILES_without_its_movable_protons,_and_with_its_donors_numbered": "[Cl-:1]"}, "about": "An equilibrium in water at 25 °C and infinite dilution, of the sort that decides what wet etches, cleans and polishes dissolve and keep in solution. A complex here has one central atom, and is given in its lowest form found, with whatever number of bound waters that has. Ions and ligands are crossed to fill series, so many of these species would really precipitate, polymerise or react further, or form too slowly to be seen, and none of that is considered.", "series": ["Binding of Cl⁻, to give M(III) with 1 × chloride, at a net charge of +2", "Binding of L, with a charge of −1, to give Au(III) with 1 × L, at a net charge of +2", "Binding of Cl⁻, to give Au(III) with n × chloride, at a net charge of +3 − n"], "method": {"solvent": "There are two models of the water, both inside a continuum. The fuller one gives each solute 12 explicit outer waters, beyond any that are bound to its centre. The other has no outer waters. The continuum has no hydrogen bonds, and hydrates small or highly charged ions too weakly, so without outer waters a reaction that neutralises charge is often too favourable by many powers of ten.", "structures": "The learned potential OrbMol-v2, with a cheap continuum and corrections from DFT, searched the number of bound waters, the donors, the protons' places, the shape and the conformation. The lowest forms were then relaxed in B3LYP-D4 by PySCF, in C-PCM water with SMD's radii, with def2-SVP on H to F, def2-TZVP on heavier atoms (less the main groups' f functions), and diffuse functions on N, chalcogens and halogens. They were ranked by their free energy in ωB97M-V, the main method, less 8 kJ/mol for each bound water, which is our estimate of its gain from outer waters. The lowest was given outer waters, as were any close second and any likely form with one or two more bound waters, which may last only among outer ones. The lowest of those was then taken, by that method and the potential's vibrations, or by DFT's own where those were in doubt. It's used in every method. The model with no outer waters uses the form from which that cluster was begun, which needn't be its own lowest. Except under its clusters, a species is described below as it is with no outer waters.", "outer_waters": "The learned potential searched about 250 arrangements of the outer waters on that form, and B3LYP-D4 relaxed the whole of the likeliest cluster in which the solute keeps its protons and ligands. Its vibrations are from one-sided differences of DFT's forces, less the potential's estimate of their anharmonic error. A solute X has the chemical potential of X(H₂O)₁₂, less that of (H₂O)₁₂ at a twelfth of the liquid's concentration. One minimum so stands for the liquid's many arrangements. Bound waters may come off as it relaxes, which leaves more than 12 outer ones, and those further ones are subtracted at water's own chemical potential. The solute's conformation isn't searched again among the waters, so it may keep an inner hydrogen bond that they would really open. A free ligand, or an ion with only water's ligands, usually has the mean of two or three independent searches. Any CCSD(T) value with outer waters is ωB97M-V's, plus what CCSD(T) changes in the reaction without them, in which each proton is for this counted as H₃O⁺ less H₂O. There is none if a species has another form among the waters.", "free_energies": "All methods share the terms for nuclear motion: a rigid rotor with B3LYP-D4's unscaled harmonic vibrations, from differences of its forces, with Grimme's free-rotor entropy for modes under about 100 cm⁻¹. Small imaginary wavenumbers, which waters' nearly free turns often give, count as real. The terms include the spin's multiplicity and the symmetry number, which for a complex and its clusters is that of its donors on the nearest ideal polyhedron, halved if it's chiral and its ligand isn't. A linear complex has the whole molecule's, if that is larger. Other forms, conformers and orbital degeneracy aren't counted. Solutes are at 1 mol/L, and water is the pure liquid.", "energies": "Final energies are single points by PySCF, in the def2-TZVPD basis with density fitting, in SMD's continuum of water at 25 °C, with SMD18's radii for Br and I and at least 2 Å for each metal. Elements past Kr have def2's scalar-relativistic core potentials, and there is no other relativity, no spin–orbit coupling and no counterpoise correction. The second continuum is C-PCM, with 1.2 times the van der Waals radii (1.32 Å for H, and at least 2.4 Å for metals) and no surface tensions. The values in a vacuum are on the same structures. There most ions with two or more negative charges don't bind their last electrons, which only the basis holds in. CCSD(T) is a composite estimate of its basis limit in a vacuum, with ωB97M-V's solvation energy added: Hartree–Fock in quadruple zeta, MP2's correlation extrapolated from triple and quadruple zeta (both by PySCF), and Psi4's DLPNO-CCSD(T) less its local MP2 in triple zeta, with its normal cut-offs, but for a tight one on pairs and looser ones on triples. The bases are jun-cc-pV(n+d)Z for H, B to F and Al to Cl, cc-pwCVnZ for the d block, and aug-cc-pwCVnZ less its highest diffuse shell for the heavier p block, with core potentials from Cu on. The d block's outer cores and the heavier p block's d shells are correlated, and other cores are frozen. On 14 small reactions of ours, the local approximation was 0.014 eV (0.6% of their mean size) from canonical CCSD(T) on average, and at most 0.04 eV (3%), and bound every complex a little too weakly.", "water": "With outer waters, a water molecule's chemical potential is the step from (H₂O)₁₂ to (H₂O)₁₃, by the means of about 16 searches of each. Without them, it's that of one molecule in the continuum, at 55.34 mol/L.", "properties": "Charges, spins and Wiberg's bond orders are of ωB97M-V's orbitals in SMD, in intrinsic atomic orbitals that are built on the free atoms' Hartree–Fock orbitals. The frontier levels are that calculation's too, where the lowest empty one is often a diffuse state, and the dipole is about the centre of mass.", "tests": "Of 464 species that were searched again with twice the starts, 13 came out over 14 kJ/mol lower with outer waters, which is 2.5 powers of ten in a constant, and 13 as much higher. The largest fall was 25 kJ/mol. Of 925 searches of outer waters on ions that had several, 1 ended over 25 kJ/mol above their middle one, or the lower of two. Such a stray is left out, but wouldn't be noticed in a complex with a ligand, which nearly always has only one. In 189 reactions with no outer waters, ωB97M-V/def2-QZVPPD was 2.9 kJ/mol from the main method on average (4.2% of their free energies' mean size). In 189 reactions with no outer waters, ωB97M-V by Psi4 was 0.9 kJ/mol from the main method on average (1.3% of their free energies' mean size).", "runs": "The runs below include those on rival forms, whose warnings needn't apply to the forms that are used."}, "results": [{"model": "with 12 outer waters", "equation": "[Au(H₂O)₄]³⁺ + Cl⁻ ⇌ [AuCl(H₂O)₃]²⁺ + H₂O", "known_error": "Against 553 binding constants that were measured, or follow from measured constants, ωB97M-V's values with 12 outer waters were 2.5 powers of ten off on average (50% of their mean size), with a mean error of +1.8. The other methods' average misses were: PBE0-D3(BJ) 3.3, r²SCAN-D4 2.9, CCSD(T) 2.5 (on 131). Between like-charged cases that differ only in the ion or the ligand, the 2741 changes were off by 67% of their measured mean size, and 92% of the 1754 of a power of ten or more had the right sign. Within one oxidation state, the 2708 changes were off by 67% of their measured mean size, and 92% of the 1736 of a power of ten or more had the right sign. The check of ωB97M-V, whose marks were 2 powers of ten, 50% and 85%, was missed. For the 270 with a ligand that we class, like this one, as binding by one donor, the mean error was +0.3, with a standard deviation of 1.9. For the 51 with this case's charges, the mean error was +0.3, with a standard deviation of 2.1. For the 39 with this ligand, the mean error was −1.0, with a standard deviation of 2.0. Too few have this ion to give an error for those.", "scatter": "Independent searches of one solute's outer waters scatter by about 6 kJ/mol, which here is a standard deviation of about 1.3 in the value.", "log₁₀ K of binding": {"ωB97M-V": 8.4, "PBE0-D3(BJ)": 8.5, "r²SCAN-D4": 7.6, "CCSD(T)": 12.5}, "agreement": "The 4 methods agree in sign, and span 4.9, or 58% of ωB97M-V's value. They share the structures and the model of the water, whose errors aren't in that spread."}, {"model": "with no outer waters", "equation": "[Au(H₂O)₄]³⁺ + Cl⁻ ⇌ [AuCl(H₂O)₃]²⁺ + H₂O", "known_error": "Against 553 binding constants that were measured, or follow from measured constants, ωB97M-V's values with no outer waters were 9.3 powers of ten off on average (185% of their mean size), with a mean error of +9.3. The other methods' average misses were: PBE0-D3(BJ) 10.0, r²SCAN-D4 10.1, LC-ωPBE-D3(BJ) 10.4, CCSD(T) 9.1 (on 188). Between like-charged cases that differ only in the ion or the ligand, the 2741 changes were off by 121% of their measured mean size, and 93% of the 1754 of a power of ten or more had the right sign. Within one oxidation state, the 2708 changes were off by 120% of their measured mean size, and 93% of the 1736 of a power of ten or more had the right sign. The check of ωB97M-V, whose marks were 2 powers of ten, 50% and 85%, was missed. For the 270 with a ligand that we class, like this one, as binding by one donor, the mean error was +6.9, with a standard deviation of 5.1. For the 51 with this case's charges, the mean error was +10.5, with a standard deviation of 5.4. For the 39 with this ligand, the mean error was +8.3, with a standard deviation of 4.2. Too few have this ion to give an error for those.", "log₁₀ K of binding": {"ωB97M-V": 27.2, "PBE0-D3(BJ)": 28.5, "r²SCAN-D4": 28.1, "LC-ωPBE-D3(BJ)": 27.3, "CCSD(T)": 31.4}, "agreement": "The 5 methods agree in sign, and span 4.2, or 15% of ωB97M-V's value. They share the structures and the model of the water, whose errors aren't in that spread.", "in_another_continuum": {"ωB97M-V in C-PCM": 34.9}}], "free_energy's_parts_kJ_per_mol": {"ωB97M-V energy in a vacuum": -1498.0, "ωB97M-V SMD solvation": 1360.8, "B3LYP-D4 nuclear motion, with spin and symmetry": -18.3, "total with no outer waters": -155.5, "ωB97M-V change to the model with outer waters": 107.7, "total with 12 outer waters": -47.8}, "species": [{"species": "[Au(H₂O)₄]³⁺", "spin": "singlet", "spins_tried": ["singlet"], "coordination_number": 4, "shape": "square planar", "bonds_to_the_centre": [{"donor": "H₂O", "B3LYP-D4_lengths_Å": [2.005, 2.006, 2.009, 2.01], "ωB97M-V_bond_orders": [0.42, 0.42, 0.41, 0.41]}], "ωB97M-V_charges_e": {"Au": 1.64, "H₂O, on average": 0.34}, "most_positive_proton": {"on": "O", "ωB97M-V_charge_e": 0.486, "B3LYP-D4_bond_length_Å": 0.983}, "ωB97M-V_levels_eV": {"highest filled": -14.018, "lowest empty": -3.319}, "ωB97M-V_dipole_D": 3.9, "ωB97M-V_SMD_solvation_energy_kJ_per_mol": -2178.4, "CCSD_T1_diagnostic": 0.0157, "B3LYP-D4_zero_point_energy_kJ_per_mol": 276.8, "B3LYP-D4_symmetric_stretch_of_the_bonds_to_the_centre_cm⁻¹": 516, "symmetry_number": 8, "searched": {"relaxations by the learned potential": 264, "constitutions ranked by DFT": 4, "forms that DFT began to relax": 7}, "its_clusters_with_outer_waters": [{"hydrogen_bonds_given_to_the_outer_waters": 8, "hydrogen_bonds_taken_from_them": 1, "ωB97M-V_charge_on_them_e": 1.13, "B3LYP-D4_bonds_to_the_centre_Å": {"H₂O": [1.992, 2.002, 2.002, 2.007]}, "ωB97M-V_chemical_potential_less_that_with_no_outer_waters_kJ_per_mol": -177.4}, {"hydrogen_bonds_given_to_the_outer_waters": 8, "hydrogen_bonds_taken_from_them": 0, "ωB97M-V_charge_on_them_e": 1.13, "B3LYP-D4_bonds_to_the_centre_Å": {"H₂O": [1.994, 1.999, 1.999, 2.001]}, "ωB97M-V_chemical_potential_less_that_with_no_outer_waters_kJ_per_mol": -181.1}, {"hydrogen_bonds_given_to_the_outer_waters": 8, "hydrogen_bonds_taken_from_them": 1, "ωB97M-V_charge_on_them_e": 1.11, "B3LYP-D4_bonds_to_the_centre_Å": {"H₂O": [1.993, 2.0, 2.009, 2.01]}, "ωB97M-V_chemical_potential_less_that_with_no_outer_waters_kJ_per_mol": -176.1}]}, {"species": "Cl⁻", "spin": "singlet", "ωB97M-V_most_negative_donor's_charge_e": -1.0, "ωB97M-V_levels_eV": {"highest filled": -8.9, "lowest empty": 2.17}, "ωB97M-V_dipole_D": 0.0, "ωB97M-V_SMD_solvation_energy_kJ_per_mol": -269.7, "CCSD_T1_diagnostic": 0.0066, "B3LYP-D4_zero_point_energy_kJ_per_mol": 0.0, "symmetry_number": 1, "its_clusters_with_outer_waters": [{"hydrogen_bonds_given_to_the_outer_waters": 0, "hydrogen_bonds_taken_from_them": 4, "ωB97M-V_charge_on_them_e": -0.25, "ωB97M-V_chemical_potential_less_that_with_no_outer_waters_kJ_per_mol": -32.2}, {"hydrogen_bonds_given_to_the_outer_waters": 0, "hydrogen_bonds_taken_from_them": 4, "ωB97M-V_charge_on_them_e": -0.27, "ωB97M-V_chemical_potential_less_that_with_no_outer_waters_kJ_per_mol": -30.5}, {"hydrogen_bonds_given_to_the_outer_waters": 0, "hydrogen_bonds_taken_from_them": 4, "ωB97M-V_charge_on_them_e": -0.26, "ωB97M-V_chemical_potential_less_that_with_no_outer_waters_kJ_per_mol": -31.9}]}, {"species": "[AuCl(H₂O)₃]²⁺", "spin": "singlet", "spins_tried": ["singlet"], "coordination_number": 4, "shape": "square planar", "opposite_each_other": ["Cl and H₂O", "H₂O and H₂O"], "bonds_to_the_centre": [{"donor": "Cl", "B3LYP-D4_lengths_Å": [2.27], "ωB97M-V_bond_orders": [0.65]}, {"donor": "H₂O", "B3LYP-D4_lengths_Å": [2.015, 2.019, 2.074], "ωB97M-V_bond_orders": [0.4, 0.39, 0.28]}], "ωB97M-V_charges_e": {"Au": 1.47, "Cl": -0.36, "H₂O, on average": 0.3}, "most_positive_proton": {"on": "O", "ωB97M-V_charge_e": 0.481, "B3LYP-D4_bond_length_Å": 0.982}, "ωB97M-V_levels_eV": {"highest filled": -11.778, "lowest empty": -3.119}, "ωB97M-V_dipole_D": 12.34, "ωB97M-V_SMD_solvation_energy_kJ_per_mol": -1056.5, "CCSD_T1_diagnostic": 0.0145, "B3LYP-D4_zero_point_energy_kJ_per_mol": 206.9, "symmetry_number": 2, "searched": {"relaxations by the learned potential": 264, "constitutions ranked by DFT": 3, "forms that DFT began to relax": 5}, "B3LYP-D4_harmonic_wavenumbers_cm⁻¹": "45 71 91 133 162 179 208 235 367 466 498 527 721 723 753 871 913 935 1574 1589 1610 3604 3615 3642 3675 3676 3712", "B3LYP-D4_atoms_Å": "Au 0.000 0.000 0.000; Cl 0.831 -1.029 1.845; O -1.710 -1.041 0.228; O 1.761 0.956 -0.247; O -0.722 0.983 -1.677; H -1.645 1.283 -1.546; H 2.184 1.232 0.594; H -2.368 -0.545 0.762; H 1.652 1.770 -0.786; H -2.136 -1.230 -0.636; H -0.729 0.399 -2.464", "its_clusters_with_outer_waters": [{"hydrogen_bonds_given_to_the_outer_waters": 6, "hydrogen_bonds_taken_from_them": 1, "ωB97M-V_charge_on_them_e": 0.82, "B3LYP-D4_bonds_to_the_centre_Å": {"Cl": [2.288], "H₂O": [2.005, 2.006, 2.051]}, "ωB97M-V_chemical_potential_less_that_with_no_outer_waters_kJ_per_mol": -111.0}], "the_first_cluster's_B3LYP-D4_atoms_Å": "Au 0.000 0.000 0.000; Cl 1.277 -1.896 0.110; O -1.383 -1.035 -1.018; O 1.434 0.978 1.004; O -1.134 1.708 -0.064; H -2.111 1.516 0.176; H 1.054 1.400 1.858; H -2.133 -1.285 -0.378; H 1.777 1.789 0.425; H -1.809 -0.462 -1.803; H -1.128 2.098 -1.015; O -2.405 0.273 -2.894; H -1.959 1.151 -2.885; H -3.332 0.455 -2.599; O -0.003 4.081 1.094; H -0.519 4.901 1.099; H -0.581 3.402 0.692; O -3.591 1.211 0.526; H -4.027 1.849 1.112; H -4.139 1.159 -0.302; O -3.347 -1.503 0.614; H -3.145 -1.977 1.436; H -3.505 -0.561 0.861; O 1.530 2.317 -2.864; H 1.503 1.342 -3.023; H 2.017 2.721 -3.622; O 1.179 -0.374 -3.294; H 0.233 -0.554 -3.171; H 1.623 -0.970 -2.670; O 0.589 2.260 3.071; H 0.306 3.059 2.569; H -0.218 1.913 3.484; O -5.553 -1.827 -1.059; H -5.387 -2.503 -1.734; H -4.793 -1.890 -0.438; O 2.178 2.980 -0.321; H 1.964 2.790 -1.272; H 1.496 3.610 -0.005; O -1.059 2.634 -2.451; H -0.088 2.635 -2.693; H -1.392 3.534 -2.582; O -4.867 0.689 -1.790; H -5.579 1.205 -2.198; H -5.235 -0.218 -1.615; O 2.914 3.443 -4.951; H 2.348 3.907 -5.589; H 3.546 4.117 -4.653"}], "run_times": ["a search by a learned potential (OrbMol-v2, with a cheap continuum), with single points by B3LYP-D4 in C-PCM water in PySCF, 3 runs (3 to 13 atoms): 18 to 93 s each on 8 vCPUs (AMD EPYC, Intel Xeon).", "relaxation of the likeliest forms by B3LYP-D4 in C-PCM water, in PySCF, 3 runs (3 to 13 atoms): 17 to 356 s each on 4 vCPUs (AMD EPYC).", "a search by a learned potential (OrbMol-v2, with a cheap continuum), with single points and forces by B3LYP-D4 in C-PCM water in PySCF, 2 runs (11 to 16 atoms): 75 to 104 s each on 8 vCPUs (AMD EPYC, Intel Xeon).", "relaxation of the likeliest forms by B3LYP-D4 in C-PCM water, in PySCF (16 atoms): 182 s on 8 vCPUs (AMD EPYC).", "vibrations by B3LYP-D4 in C-PCM water, in PySCF, 3 runs (3 to 13 atoms): 5 to 425 s each on 4 vCPUs (AMD EPYC).", "def2-TZVPD single points in PySCF, in four functionals in SMD water, and in ωB97M-V also in C-PCM and a vacuum, 9 runs (1 to 13 atoms): 9 to 223 s each on 4 vCPUs (AMD EPYC).", "a search of outer waters by a learned potential (OrbMol-v2, with a cheap continuum), 7 runs (37 to 49 atoms): 419 to 947 s each on 32 vCPUs (AMD EPYC, Intel Xeon).", "relaxation with outer waters by B3LYP-D4 in C-PCM water, in PySCF, 7 runs (37 to 49 atoms): 310 to 935 s each on 16 vCPUs (AMD EPYC, Intel Xeon).", "vibrations with outer waters by B3LYP-D4 in C-PCM water, in PySCF, 11 runs (37 to 49 atoms): 642 to 1,489 s each on 32 vCPUs (AMD EPYC, Intel Xeon).", "def2-TZVPD single points in PySCF, in three functionals in SMD water, 4 runs (47 to 49 atoms): 894 to 1,181 s each on 16 vCPUs (AMD EPYC).", "single point by B3LYP-D4 in C-PCM water, in PySCF (1 atoms): 11 s on 4 vCPUs (AMD EPYC).", "def2-TZVPD single points in PySCF, in three functionals in SMD water, 3 runs (37 atoms): 535 to 639 s each on 8 vCPUs (AMD EPYC, Intel Xeon)."]}